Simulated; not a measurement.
{"formula": "Ca3Au2Al4", "space_group": "C2/m", "property": "Mössbauer parameters", "of": {"nucleus": "197Au"}, "method": {"name": "r²SCAN", "program": "dft", "known_error": "Those of linear gold(I) were 11 to 38% too small, and those of square-planar gold(III) up to 1.9 mm/s off, most of all where the measured one is near zero."}, "notes": ["Spin–orbit coupling is left out, which can move the gradients at and beside Au. In our tests it moved some heavy elements' by next to nothing, and Bi's in Bi₂Se₃ by over half.", "Where the asymmetry is near 1, the signs and Vzz's axis say little.", "The line was fitted to shifts from −1.47 to +2.45 mm/s, so one outside that range may be further off."], "structure": {"cell": {"a": 10.944, "b": 4.462, "c": 8.852, "beta": 106.83}, "sites": [["Ca", "2a", 0, 0, 0], ["Ca", "4i", 0.3785, 0, 0.3084], ["Au", "4i", 0.3344, 0, 0.6784], ["Al", "4i", 0.116, 0, 0.4315], ["Al", "4i", 0.2729, 0, 0.9323]], "relaxed_in": "r²SCAN", "starting_structure": "a calculated one from the Alexandria database"}, "values": {"sites": {"Au": {"isomer_shift_mm_per_s": null, "quadrupole_splitting_mm_per_s": 2.1, "Vzz_1e21_V_per_m2": 17.6, "asymmetry": 0.9, "Vzz_axis": "towards a neighbouring Al"}}}, "ground_state": {"method": "r²SCAN", "program": "dft", "energy_above_hull_meV_per_atom": 76, "magnetic_order": "none"}, "notes_on_the_results": {"notes": ["The parameters are for atoms at rest. Velocities are for the γ ray of 77.3 keV. The splitting has the sign of eQVzz, for the ground level's tabulated quadrupole moment Q of +547 mb (Stone, IAEA, INDC(NDS)-0833, 2021).", "At Au the isomer shift comes out as +5.33 mm/s.", "By Löwdin's projections in the DFT code, Au's d orbitals hold 9.58 electrons, and dxy + dx²−y² − (dxz + dyz)/2 − dz² is −0.03, with z along the axis of Vzz. These counts move charge from anions to cations, so they compare only between sites with like neighbours, and to about 0.03 electron. A positive imbalance makes Vzz more positive, but uneven p orbitals, which aren't counted, often outweigh it.", "The isomer shift is against a source in Pt, from the density at the nucleus by a straight line that is fitted to the measured shifts of 12 sites. It misses those by nearly a fifth of their range, so the shift isn't given as a value."]}, "run_times": {"this_property": ["r²SCAN single point with electric field gradients (9 atoms, 1,944 k-points): 2.2 min on 4 vCPUs (Intel Xeon).", "r²SCAN single point with electric field gradients on a coarser k-mesh as a check (9 atoms, 972 k-points): 99 s on 4 vCPUs (Intel Xeon).", "r²SCAN single point (9 atoms, 480 k-points): 12 s on 16 vCPUs (AMD EPYC).", "Together these used 18 vCPU-minutes."]}}